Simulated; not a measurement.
{"material": "amorphous Si₄₂S₅₈", "nominal_atomic_percent": {"S": 58.0, "Si": 42.0}, "how_its_cells_were_made": "A learned potential (a NEP) cooled 6 melts of about 100 atoms (starting temperature 1200 K) at 0.7 K/ps, under 0.3 GPa, and another, PET-MAD, annealed them. VASP, in r²SCAN+rVV10 without spin, then relaxed each glass's atoms and volume at 0 K. The melts were cooled under a load, which was chosen to bring six trial glasses near their measured densities. So fast a quench leaves more disorder than a real glass has, and the composition may really crystallise or unmix.", "cells": 6, "density": {"method": "The volume that VASP's r²SCAN+rVV10 gave after the learned potential's quench.", "known_error": "It was about 4% under the measured density in 32 chalcogenide glasses and films.", "g_per_cm3": 1.79}, "thermal_conductivity": {"method": "Calculated by the harmonic theory of Allen and Feldman, in r²SCAN+rVV10 without spin, by our plane-wave PAW DFT code. That relaxed each cell's atoms again at its volume, to 0.003 eV/Å, and found its force constants by perturbation theory, at 300 eV and Γ. They were interpolated to 4×4×4 wavevectors, with the long-ranged forces of the Born charges. A mode's diffusivity sums its couplings to the others by the heat flux, and we gave that sum's delta function a Gaussian's standard deviation of 0.84 to 0.86 meV, which is four spacings of the lower half of the modes. The modes have Bose–Einstein statistics, and the structure is frozen at every temperature. Anharmonicity, the long free paths of sound waves, any electrons' heat and a film's interfaces are left out.", "known_error": "It usually reads low, and it failed its check on changes. For about 35 chalcogenide glasses and films at room temperature, it gave a median of about 0.75 of the measured value, and 0.6 to 1.15 for eight in ten. Most bulk selenides read about 0.7, as did Ge₂Sb₂Te₅, the best-measured film, while one laboratory's films and two Te-rich glasses mostly read high. It followed the changes among bulk Ge–Ga–Se glasses, but among like tellurides it did worse than assuming none. Other temperatures are unchecked, and many such glasses soften or crystallise below 600 K.", "numerical_tests": "In tests on about ten chalcogenide cells, another k-point moved the value at 300 K by up to 4%, and the recommended 500 eV by about 1% at most. Leaving out the Born charges' forces lowered it by 2 to 6%. VASP's force constants, with our own sum, gave 7% more in one cell. Twice the atoms moved GeSe₂'s by −1 ± 3%.", "at_300_k_w_per_m_k": 0.273, "its_standard_error_over_the_cells": 0.009, "by_cell_at_300_k_w_per_m_k": {"1": 0.305, "2": 0.294, "3": 0.268, "4": 0.263, "5": 0.265, "6": 0.242}, "thermal_diffusivity_at_300_k_mm2_per_s": 0.227, "by_temperature_w_per_m_k": {"100 K": 0.189, "150 K": 0.226, "200 K": 0.248, "250 K": 0.263, "300 K": 0.273, "400 K": 0.284, "500 K": 0.29, "600 K": 0.294}}, "minimum_thermal_conductivity": {"method": "Cahill and Pohl's formula, for comparison, with the speeds of sound from Voigt's averages of VASP's r²SCAN+rVV10 elastic constants. For those a learned potential proposed how the ions follow a strain.", "known_error": "It reads high. For about 35 chalcogenides, the value at 300 K was a median 1.3 times the measured one, and 1.1 to 2.1 for eight in ten. Such cells' Young's moduli average about 14% under the measured ones, so the speeds are probably a little low.", "longitudinal_and_transverse_speeds_km_per_s": [3.67, 2.13], "at_300_k_w_per_m_k": 0.46, "at_high_temperature_w_per_m_k": 0.48}, "thermodynamics": {"method": "Our harmonic sums over the same r²SCAN+rVV10 modes of our DFT code, at constant volume.", "known_error": "They weren't checked against measurements. They leave out anharmonicity, expansion, the glass transition and the configurational entropy.", "heat_capacity_j_per_g_k": {"100 K": 0.326, "150 K": 0.456, "200 K": 0.553, "250 K": 0.621, "300 K": 0.669, "400 K": 0.726, "500 K": 0.757, "600 K": 0.775}, "vibrational_entropy_at_300_k_j_per_k_and_mole_of_atoms": 24.8, "zero_point_energy_mev_per_atom": 55.9}, "vibrations": {"method": "Our sums over the same harmonic r²SCAN+rVV10 modes and Allen–Feldman diffusivities of our DFT code, with the cells pooled. A participation ratio is 1 where all atoms share a mode's energy equally.", "known_error": "They weren't checked against measurements. In four cells of various glasses, VASP's wavenumbers agreed within about 5 cm⁻¹ (root mean square). So small a cell describes the lowest band poorly, and overstates a localised mode's participation ratio.", "columns": ["per cent of the modes", "their mean diffusivity in mm²/s", "per cent of the conductivity at 300 K", "their mean participation ratio at Γ", "per cent of the infrared intensity at Γ, by the Born charges of every cell"], "by_wavenumber_per_cm": {"0 to 50": [5.0, 0.649, 17.5, 0.38, 0.0], "50 to 100": [10.4, 0.411, 22.7, 0.4, 0.3], "100 to 150": [11.9, 0.302, 18.7, 0.41, 0.9], "150 to 200": [12.6, 0.248, 16.0, 0.5, 2.0], "200 to 250": [9.6, 0.161, 7.6, 0.43, 2.2], "250 to 300": [4.1, 0.122, 2.3, 0.31, 1.6], "300 to 350": [3.8, 0.098, 1.6, 0.24, 2.6], "350 to 400": [6.0, 0.08, 2.0, 0.23, 5.0], "400 to 450": [8.6, 0.046, 1.5, 0.19, 12.8], "450 to 500": [8.1, 0.136, 3.9, 0.25, 39.8], "500 to 550": [9.5, 0.133, 4.2, 0.26, 18.8], "550 to 600": [8.0, 0.076, 1.8, 0.17, 10.7], "600 to 650": [2.5, 0.025, 0.2, 0.08, 3.0], "650 to 700": [0.1, 0.009, 0.0, 0.02, 0.2]}}, "dielectric_response": {"method": "Perturbation theory in r²SCAN+rVV10 by our DFT code, on one shifted k-point, with the ions' part from the harmonic modes at Γ. One soft mode can dominate that part in a cell, so these are medians over every cell.", "known_error": "These weren't checked against measurements, and defect levels in a quenched cell's gap can inflate them. In 99 chalcogenide cells the electronic constant was a median 6% above that of a method in VASP, and the static one 9%.", "electronic_dielectric_constant": 4.19, "static_dielectric_constant": 5.63, "mean_born_charges_e": {"S": -1.28, "Si": 1.77}}, "run_times": ["r²SCAN+rVV10 relaxation, perturbation theory with a field and Allen–Feldman sums in our DFT code, 6 runs (100 atoms): 282 to 488 s each on 16 vCPUs (AMD EPYC)."]}